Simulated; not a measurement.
{"formula": "Ag4TiTe4", "space_group": "I-42m", "property": "electronic permittivity and Born charges", "method": {"name": "HSE06 perturbation theory, with the ions held, on the structure from r²SCAN+rVV10", "program": "dft", "known_error": "In our tests of HSE06 on 19 crystals without moments, the electronic permittivity was typically 2% from the measured one, and at worst 35% too low."}, "notes": ["The indices and the reflectance, at normal incidence, hold well below the gap and above the vibrations, and the polarisability is by Clausius and Mossotti's relation. A single permittivity is a mean over directions, and the single index and the reflectance follow from the mean electronic permittivity. The principal indices are listed lowest first, and the birefringence is their spread.", "Tensors have x along a and y in the plane of a and b, and a Born tensor is that of the atom at its site's listed position, with a row for each direction of the field. An element's sites are numbered in the structure's order.", "The structure's stability wasn't tested in HSE06.", "The values leave out spin–orbit coupling.", "The remaining notes are on the crystal's structure and ground state.", "r²SCAN+rVV10 puts Cu's and Ag's filled d levels too high, so such a compound's gap is typically 0.6 to 1.1 eV too narrow, and can close.", "With spin–orbit coupling a gap in r²SCAN+rVV10 is usually too narrow, so it needn't be nearer the real one than the gap without."], "caution": "Some of these results are doubtful; see the notes after them.", "values": {"electronic_permittivity": 8.48, "refractive_index": 2.91, "principal_refractive_indices": [2.908, 2.908, 2.919], "birefringence": 0.012, "reflectance_below_the_gap": 0.239, "electronic_polarisability_Å3_per_formula_unit": 44.1, "electronic_permittivity_tensor": [[8.45, 0, 0], [0, 8.45, 0], [0, 0, 8.52]], "born_charges_e": [{"site": "Ag1", "mean": 0.51, "tensor": [[0.49, 0, 0], [0, 0.61, 0], [0, 0, 0.43]]}, {"site": "Ag2", "mean": 1.05, "tensor": [[1.03, -0.33, 0], [-0.33, 1.03, 0], [0, 0, 1.09]]}, {"site": "Ti", "mean": 2.09, "tensor": [[2.02, 0, 0], [0, 2.02, 0], [0, 0, 2.23]]}, {"site": "Te", "mean": -1.3, "tensor": [[-1.29, -0.83, -0.84], [-0.83, -1.29, -0.84], [-0.76, -0.76, -1.31]]}]}, "structure": {"cell": {"a": 6.408, "c": 12.61}, "sites": [["Ag", "4c", 0, 0.5, 0], ["Ag", "4e", 0, 0, 0.2505], ["Ti", "2a", 0, 0, 0], ["Te", "8i", 0.2428, 0.2428, 0.1226]], "relaxed_in": "r²SCAN+rVV10", "starting_structure": "a calculated one, made by putting other elements into a structure from the Materials Project or the Crystallography Open Database and relaxing it with the learned potential PET-OMat"}, "ground_state": {"method": "r²SCAN+rVV10", "program": "dft", "energy_above_hull_meV_per_atom": 52, "magnetic_order": "none"}, "notes_on_the_results": {"notes": ["Those differ slightly, which adds to the error of any difference between the runs, and can by itself fail a check.", "The field's first k-mesh was too coarse, so HSE06's response is from a finer one.", "Where the gap without exact exchange is narrow or closed, as it is here, HSE06's electronic permittivity can be far off."]}, "run_times": {"this_property": ["HSE06 single point (9 atoms, 32 k-points): 35 s on 16 vCPUs (Intel Xeon).", "HSE06 DFPT permittivity and Born charges with their ground state (9 atoms, 32 k-points): 13 min on 32 vCPUs (Intel Xeon).", "r²SCAN DFPT permittivity and Born charges with their ground state (9 atoms, 32 k-points): 6.2 min on 4 vCPUs (Intel Xeon).", "r²SCAN DFPT permittivity and Born charges with their ground state (9 atoms, 5×5×5 k-mesh, further k-points of its own for the field's response): 26 s on 16 vCPUs (AMD EPYC).", "HSE06 DFPT permittivity and Born charges with their ground state (9 atoms, 147 k-points, further k-points of its own for the field's response): 3.3 min on 32 vCPUs (Intel Xeon).", "Together these used 9.5 vCPU-hours."]}}